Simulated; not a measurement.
{"subject": "A step of wet etching: the Si–H bond of Si(OH)₃–H, attacked in water by H₂O₂ with F⁻, as an oxidant, with 3 further water molecules", "context": "The molecule can be a dissolved product of etching. The etchant is met in buffered HF with H₂O₂. Clusters and etchants are crossed systematically, so this needn't be a workable etch, and one step's rate isn't a film's etch rate.", "cluster_smiles": "O[Si:1](O)(O)[H:2]", "etchant_smiles": "[OH:3][OH:4].[F-]", "numbered_atoms": "1 is the centre, 2 leaves it, and 3 or an atom like it attacks, and parts from 4. Protons on N, O, S and halogens are free to move, so the names are of the starting forms.", "total_charge": -1, "method": {"search": "A learned potential (OrbMol-v2), with a correction for the solvent that we fitted to DFT, searched at random for the complexes, intermediates and saddles, with protons passing directly or by way of the other molecules. It kept only paths on which the named etchant breaks the named bond, though a water may bind the centre too, and which leave the cluster's other bonds whole. So an attack by another of the molecules, on another bond or on a capping group may be faster. Most of that search ran on a quicker network that we taught to copy the potential, which then refined the lowest. All structures are closed shells, so no path by way of radicals, or of the solid's own electrons and holes, was searched.", "structures_and_vibrations": "B3LYP-D4 in PySCF, in a C-PCM continuum of water with SMD's radii (but at least 2 Å for metals), then converged the lowest candidates, followed each saddle downhill to both its ends by relaxations in short steps, and gave the vibrations, by differences of its forces. Its basis is def2-SVP on H to F, and def2-TZVP on heavier atoms without the main groups' f functions, with diffuse functions on N, chalcogens and halogens. Every structure, vibration and energy here is from DFT or beyond. ", "energies": "Final energies are single points by PySCF, in the def2-TZVPD basis with density fitting, in SMD's continuum of water at 25 °C, with SMD18's radii for Br and I and at least 2 Å for each metal. Elements past Kr have def2's scalar-relativistic core potentials, and there is no other relativity, no spin–orbit coupling and no counterpoise correction. The second continuum is C-PCM, with 1.2 times the van der Waals radii (1.32 Å for H, and at least 2.4 Å for metals) and no surface tensions. The values in a vacuum are on the same structures. There most ions with two or more negative charges don't bind their last electrons, which only the basis holds in. CCSD(T) is a composite estimate of its basis limit in a vacuum, with ωB97M-V's solvation energy added: Hartree–Fock in quadruple zeta, MP2's correlation extrapolated from triple and quadruple zeta (both by PySCF), and Psi4's DLPNO-CCSD(T) less its local MP2 in triple zeta, with its normal cut-offs, but for a tight one on pairs and looser ones on triples. The bases are jun-cc-pV(n+d)Z for H, B to F and Al to Cl, cc-pwCVnZ for the d block, and aug-cc-pwCVnZ less its highest diffuse shell for the heavier p block, with core potentials from Cu on. The d block's outer cores and the heavier p block's d shells are correlated, and other cores are frozen. On 14 small reactions of ours, the local approximation was 0.014 eV (0.6% of their mean size) from canonical CCSD(T) on average, and at most 0.04 eV (3%), and bound every complex a little too weakly.", "charges_and_bond_orders": "Charges, Wiberg's bond orders (both in intrinsic atomic orbitals) and frontier levels are ωB97M-V's in SMD. Atoms are numbered by their lines in that point's own structure, and angles are in degrees.", "free_energies": "A free energy adds to each method's energy the zero-point and thermal terms of a rigid rotor and harmonic oscillator, with Grimme's free-rotor entropy for soft modes, at 1 mol/L. Each state is the lowest arrangement that was found for it, with no symmetry number or entropy of conformers, so values are for one bond. Changes of conformer and of hydrogen bonds, the moves of protons away from an intermediate's centre or within the reactants' and products' complexes, and a metal's uptake of water are all taken to be fast.", "barriers_and_rates": "The barrier is the largest rise in free energy along the path, from the separate reactants, their complex, or any intermediate that is reached before that rise's top. B3LYP-D4, with estimated thermal terms, judges which minima off the path are so reached. But where such a minimum seemed deep enough to raise the barrier, and its way in lay within about 30 kJ/mol of that top, ωB97M-V at 25 °C settles it for all methods. Every method's barrier is along the path that is lowest by ωB97M-V, which needn't be its own lowest. Rates are Eyring's, with no tunnelling or recrossing. The continuum is that of pure water at 25 °C at every temperature, which is a rough stand-in for a hot or concentrated bath, and its own entropy is counted in the energy. Bringing molecules together costs a gas's entropy here, so a barrier from the separate reactants probably grows too fast with temperature, by roughly 15 kJ/mol in 100 K, and these rates give no reliable activation energy."}, "known_errors": "These calculations missed their check against measurements, in every method. On 31 measured rates of molecules in water, ωB97M-V's barriers are 13 kJ/mol (17%) off on average, which is over a hundredfold in rate. It orders 49 of 53 clearly different pairs of molecules' rates rightly, but its differences are about as far off as the measured ones are large. Against 19 etch rates of Si, Ge and their compounds, each taken as one site's barrier, it's 27 kJ/mol (30%) off, and orders only 16 of 21 clear pairs rightly, so it doesn't predict selectivities. Its 22 activation energies are 30 kJ/mol (51%) too low on average. No molecule tested an oxidation, fluoride's attack on Si, or any bond of Si or Ge but Si–O, and nothing tested HfO₂, ZrO₂, a low-k film or any III–V compound but AlN. For Si–Si and Si–H bonds, ωB97M-V's barriers are 4 kJ/mol (5%) off on average against five etch rates of silicon, in baths with no oxidant. In our oxidations by peroxides, ωB97M-V is on average 14 kJ/mol (about 12% of the barrier) above CCSD(T) at 100 highest saddles whose O–O is over 1.7 Å, by up to 49, but on average level with it at 292 shorter ones. So a barrier with a long O–O is probably too high, and its choice between two mechanisms with unlike O–O lengths is unreliable. The products' complex is the lowest oxidised form that was found, which may lie further steps beyond the last saddle. In our own tests, three new searches in place of the one, with an earlier and less thorough way of following them up, moved 102 barriers by 4 kJ/mol (6%) on average, 13 of them by over 10, and by at most 26. Converging and vibrating the structures again in a triple-zeta basis on every atom moved 21 smaller cases' barriers by 1.2 kJ/mol (1.4%) on average, and by at most 4. The forces leave out the grid's response. Adding it, on a finer grid, moved 34 structures' free energies by 0.3 kJ/mol on average (0.4% of a typical barrier), and by at most 3.", "separate_reactants": {"about": "The zero of every level is the cluster alone at 1 mol/L, and the etchant together with its waters at 1 mol/L, each in the continuum. That leaves out the coming together of F⁻ and H₂O₂ from a dilute bath, whose free energy is −6 kJ/mol by ωB97M-V at 1 mol/L, from three waters round each. The etchant's waters are arranged as in a further search, for forms with fewer hydrogen bonds, whose softer vibrations lower the free energy. ", "cluster": {"centre": "Si2", "centre's_charge": 1.71, "centre's_neighbours": [{"atoms": "Si2–H6", "group": "H, which leaves", "length_ang": 1.467, "bond_order": 0.85, "charge": -0.22}, {"atoms": "Si2–O1", "group": "OH", "length_ang": 1.639, "bond_order": 0.76, "charge": -0.92, "hydrogen_bonds_accepted": 0, "angle_from_the_leaving_atom": 106}, {"atoms": "Si2–O3", "group": "OH", "length_ang": 1.643, "bond_order": 0.76, "charge": -0.92, "hydrogen_bonds_accepted": 0, "angle_from_the_leaving_atom": 105}, {"atoms": "Si2–O4", "group": "OH", "length_ang": 1.646, "bond_order": 0.74, "charge": -0.92, "hydrogen_bonds_accepted": 0, "angle_from_the_leaving_atom": 114}], "highest_filled_eV": -11.606, "lowest_empty_eV": 0.813}, "etchant_with_its_waters": {"molecules": "H₂O₂ + F⁻ + 3 H₂O", "highest_filled_eV": -10.671, "imaginary_modes_counted_as_real_per_cm": ["10i"]}}, "mechanism": "oxidation in several steps", "lowest_path_found": [{"point": "the reactants' complex", "molecules": "SiH₄O₃ + H₂O₂ + F⁻ + 3 H₂O", "free_energy_at_25_C_kJ_per_mol": {"ωB97M-V": 20.0, "PBE0-D3(BJ)": 11.4, "r²SCAN-D4": 6.0, "LC-ωPBE-D3(BJ)": 25.3, "CCSD(T)": 25.5, "ωB97M-V in C-PCM": 7.4}, "energy_without_thermal_terms_by_ωB97M-V_kJ_per_mol": -70.2, "centre": "Si2", "centre's_charge": 1.67, "centre's_neighbours": [{"atoms": "Si2–H5", "group": "H, which leaves", "length_ang": 1.471, "bond_order": 0.85, "charge": -0.22}, {"atoms": "Si2–O1", "group": "OH", "length_ang": 1.641, "bond_order": 0.77, "charge": -0.94, "hydrogen_bonds_accepted": 0, "angle_from_the_leaving_atom": 107}, {"atoms": "Si2–O3", "group": "OH", "length_ang": 1.653, "bond_order": 0.71, "charge": -0.91, "hydrogen_bonds_accepted": 1, "angle_from_the_leaving_atom": 111}, {"atoms": "Si2–O4", "group": "OH", "length_ang": 1.633, "bond_order": 0.79, "charge": -0.95, "hydrogen_bonds_accepted": 0, "angle_from_the_leaving_atom": 108}]}, {"point": "saddle 1", "what": "Between the two ends of its descents, Si2–O7 forms, H16 moves from O7 to O10, H17 moves from O9 to F8 and H19 moves from O10 to O9.", "unstable_mode_per_cm": "544i", "that_mode_mostly_changes": ["O9–H19", "O10–H19"], "free_energy_at_25_C_kJ_per_mol": {"ωB97M-V": 96.6, "PBE0-D3(BJ)": 89.3, "r²SCAN-D4": 74.1, "LC-ωPBE-D3(BJ)": 99.3, "CCSD(T)": 106.0, "ωB97M-V in C-PCM": 100.8}, "energy_without_thermal_terms_by_ωB97M-V_kJ_per_mol": 16.7, "centre": "Si2", "centre's_charge": 1.63, "centre's_neighbours": [{"atoms": "Si2–H5", "group": "H, which leaves", "length_ang": 1.525, "bond_order": 0.76, "charge": -0.32}, {"atoms": "Si2–O1", "group": "OH", "length_ang": 1.697, "bond_order": 0.67, "charge": -0.94, "hydrogen_bonds_accepted": 0, "angle_from_the_leaving_atom": 94}, {"atoms": "Si2–O3", "group": "OH", "length_ang": 1.704, "bond_order": 0.65, "charge": -0.9, "hydrogen_bonds_accepted": 1, "angle_from_the_leaving_atom": 94}, {"atoms": "Si2–O4", "group": "OH", "length_ang": 1.694, "bond_order": 0.68, "charge": -0.93, "hydrogen_bonds_accepted": 0, "angle_from_the_leaving_atom": 90}, {"atoms": "Si2–O7", "group": "O(O)", "length_ang": 1.836, "bond_order": 0.45, "charge": -0.52, "hydrogen_bonds_accepted": 1, "angle_from_the_leaving_atom": 176}], "other_changing_bonds": [{"atoms": "O7–H16", "length_ang": 1.469, "bond_order": 0.22}, {"atoms": "F8–H17", "length_ang": 1.417, "bond_order": 0.21}, {"atoms": "O9–H17", "length_ang": 1.04, "bond_order": 0.63}, {"atoms": "O9–H19", "length_ang": 1.258, "bond_order": 0.38}, {"atoms": "O10–H16", "length_ang": 1.045, "bond_order": 0.62}, {"atoms": "O10–H19", "length_ang": 1.166, "bond_order": 0.46}]}, {"point": "intermediate 1", "what": "an adduct", "molecules": "SiH₅O₅⁻ + HF + 3 H₂O", "free_energy_at_25_C_kJ_per_mol": {"ωB97M-V": 67.3, "PBE0-D3(BJ)": 67.2, "r²SCAN-D4": 58.5, "LC-ωPBE-D3(BJ)": 74.6, "CCSD(T)": 68.3, "ωB97M-V in C-PCM": 56.6}, "energy_without_thermal_terms_by_ωB97M-V_kJ_per_mol": -8.0, "centre": "Si2", "centre's_charge": 1.62, "centre's_neighbours": [{"atoms": "Si2–H5", "group": "H, which leaves", "length_ang": 1.489, "bond_order": 0.79, "charge": -0.25}, {"atoms": "Si2–O1", "group": "OH", "length_ang": 1.692, "bond_order": 0.67, "charge": -0.89, "hydrogen_bonds_accepted": 1, "angle_from_the_leaving_atom": 121}, {"atoms": "Si2–O3", "group": "OH", "length_ang": 1.675, "bond_order": 0.7, "charge": -0.9, "hydrogen_bonds_accepted": 1, "angle_from_the_leaving_atom": 121}, {"atoms": "Si2–O4", "group": "OH", "length_ang": 1.722, "bond_order": 0.61, "charge": -0.96, "hydrogen_bonds_accepted": 0, "angle_from_the_leaving_atom": 96}, {"atoms": "Si2–O7", "group": "O(O)", "length_ang": 1.935, "bond_order": 0.41, "charge": -0.5, "hydrogen_bonds_accepted": 1, "angle_from_the_leaving_atom": 78}]}, {"point": "saddle 2", "what": "Between the two ends of its descents, H5–O7 forms, Si2–H5 breaks, O6–O7 breaks and H15 moves from F8 to O6.", "unstable_mode_per_cm": "685i", "that_mode_mostly_changes": ["H5–O7", "O6–O7"], "free_energy_at_25_C_kJ_per_mol": {"ωB97M-V": 119.9, "PBE0-D3(BJ)": 96.8, "r²SCAN-D4": 61.5, "LC-ωPBE-D3(BJ)": 142.4, "CCSD(T)": 108.9, "ωB97M-V in C-PCM": 103.4}, "energy_without_thermal_terms_by_ωB97M-V_kJ_per_mol": 44.1, "centre": "Si2", "centre's_charge": 1.72, "centre's_neighbours": [{"atoms": "Si2–H5", "group": "H, which leaves", "length_ang": 1.606, "bond_order": 0.51, "charge": -0.2}, {"atoms": "Si2–O1", "group": "OH", "length_ang": 1.687, "bond_order": 0.65, "charge": -0.9, "hydrogen_bonds_accepted": 1, "angle_from_the_leaving_atom": 95}, {"atoms": "Si2–O3", "group": "OH", "length_ang": 1.677, "bond_order": 0.69, "charge": -0.93, "hydrogen_bonds_accepted": 0, "angle_from_the_leaving_atom": 94}, {"atoms": "Si2–O4", "group": "OH", "length_ang": 1.695, "bond_order": 0.63, "charge": -0.91, "hydrogen_bonds_accepted": 1, "angle_from_the_leaving_atom": 160}, {"atoms": "Si2–O7", "group": "O(O)", "length_ang": 1.703, "bond_order": 0.66, "charge": -0.58, "hydrogen_bonds_accepted": 0, "angle_from_the_leaving_atom": 63}], "other_changing_bonds": [{"atoms": "H5–O7", "length_ang": 1.727, "bond_order": 0.22}, {"atoms": "O6–O7", "length_ang": 1.703, "bond_order": 0.69}, {"atoms": "O6–H15", "length_ang": 1.373, "bond_order": 0.29}, {"atoms": "F8–H15", "length_ang": 1.03, "bond_order": 0.53}]}, {"point": "the products' complex", "molecules": "SiH₄O₄ + F⁻ + 4 H₂O", "free_energy_at_25_C_kJ_per_mol": {"ωB97M-V": -426.9, "PBE0-D3(BJ)": -428.1, "r²SCAN-D4": -437.2, "LC-ωPBE-D3(BJ)": -422.0, "CCSD(T)": -433.1, "ωB97M-V in C-PCM": -435.4}, "energy_without_thermal_terms_by_ωB97M-V_kJ_per_mol": -518.7, "centre": "Si2", "centre's_charge": 1.93, "centre's_neighbours": [{"atoms": "Si2–H5", "group": "H(O), which leaves", "length_ang": 2.281, "bond_order": 0, "charge": 0.39}, {"atoms": "Si2–O1", "group": "OH", "length_ang": 1.641, "bond_order": 0.74, "charge": -0.92, "hydrogen_bonds_accepted": 0}, {"atoms": "Si2–O3", "group": "OH", "length_ang": 1.634, "bond_order": 0.75, "charge": -0.94, "hydrogen_bonds_accepted": 0}, {"atoms": "Si2–O4", "group": "OH", "length_ang": 1.63, "bond_order": 0.78, "charge": -0.96, "hydrogen_bonds_accepted": 0}, {"atoms": "Si2–O7", "group": "OH", "length_ang": 1.644, "bond_order": 0.73, "charge": -0.93, "hydrogen_bonds_accepted": 1}]}], "barrier": {"at_25_C_kJ_per_mol": {"ωB97M-V": 119.9, "PBE0-D3(BJ)": 96.8, "r²SCAN-D4": 74.1, "LC-ωPBE-D3(BJ)": 142.4, "CCSD(T)": 108.9, "ωB97M-V in C-PCM": 103.4}, "range_over_the_methods_kJ_per_mol": 68.3, "that_range_as_percent_of_ωB97M-V's_barrier": 57, "by_ωB97M-V_it_runs": "from the separate reactants to saddle 2", "its_parts_by_ωB97M-V_kJ_per_mol": {"energy_in_a_vacuum": -16.3, "the_continuum": 60.4, "zero_point_energy": 9.4, "thermal_enthalpy": -9.4, "minus_T_times_entropy": 75.9}, "the_same_rise_by_the_structures'_B3LYP-D4_kJ_per_mol": 96.5}, "rates": [{"celsius": 25, "barrier_by_ωB97M-V_kJ_per_mol": 119.9, "log10_of_the_rate_per_second_with_1_mol_per_L_of_etchant_with_its_parts_together": {"ωB97M-V": -8.2, "PBE0-D3(BJ)": -4.2, "r²SCAN-D4": -0.2, "LC-ωPBE-D3(BJ)": -12.1, "CCSD(T)": -6.3, "ωB97M-V in C-PCM": -5.3}}, {"celsius": 80, "barrier_by_ωB97M-V_kJ_per_mol": 133.3, "log10_of_the_rate_per_second_with_1_mol_per_L_of_etchant_with_its_parts_together": {"ωB97M-V": -6.8, "PBE0-D3(BJ)": -3.4, "r²SCAN-D4": -0.2, "LC-ωPBE-D3(BJ)": -10.2, "CCSD(T)": -5.2, "ωB97M-V in C-PCM": -4.4}}], "another_path": {"mechanism": "oxidation in several steps", "points": ["the reactants' complex", "saddle 1", "intermediate 1", {"point": "saddle 3", "what": "Between the two ends of its descents, H16 moves from F8 to O10 and H19 moves from O10 to O3.", "unstable_mode_per_cm": "701i", "that_mode_mostly_changes": ["O3–H19", "O10–H19"], "free_energy_at_25_C_kJ_per_mol": {"ωB97M-V": 82.6, "PBE0-D3(BJ)": 73.3, "r²SCAN-D4": 60.3, "LC-ωPBE-D3(BJ)": 85.7, "CCSD(T)": 90.4, "ωB97M-V in C-PCM": 70.5}, "energy_without_thermal_terms_by_ωB97M-V_kJ_per_mol": 1.9, "centre": "Si2", "centre's_charge": 1.62, "centre's_neighbours": [{"atoms": "Si2–H5", "group": "H, which leaves", "length_ang": 1.487, "bond_order": 0.8, "charge": -0.25}, {"atoms": "Si2–O1", "group": "OH", "length_ang": 1.693, "bond_order": 0.67, "charge": -0.89, "hydrogen_bonds_accepted": 1, "angle_from_the_leaving_atom": 124}, {"atoms": "Si2–O3", "group": "OH", "length_ang": 1.853, "bond_order": 0.45, "charge": -0.79, "hydrogen_bonds_accepted": 1, "angle_from_the_leaving_atom": 87}, {"atoms": "Si2–O4", "group": "OH", "length_ang": 1.666, "bond_order": 0.71, "charge": -0.91, "hydrogen_bonds_accepted": 1, "angle_from_the_leaving_atom": 122}, {"atoms": "Si2–O7", "group": "O(O)", "length_ang": 1.787, "bond_order": 0.55, "charge": -0.59, "hydrogen_bonds_accepted": 0, "angle_from_the_leaving_atom": 83}], "other_changing_bonds": [{"atoms": "O3–H19", "length_ang": 1.214, "bond_order": 0.42}, {"atoms": "F8–H16", "length_ang": 1.393, "bond_order": 0.22}, {"atoms": "O10–H16", "length_ang": 1.049, "bond_order": 0.62}, {"atoms": "O10–H19", "length_ang": 1.205, "bond_order": 0.42}]}, {"point": "intermediate 2", "what": "an adduct", "molecules": "SiH₆O₅ + F⁻ + 3 H₂O", "free_energy_at_25_C_kJ_per_mol": {"ωB97M-V": 63.4, "PBE0-D3(BJ)": 61.1, "r²SCAN-D4": 51.1, "LC-ωPBE-D3(BJ)": 70.3, "CCSD(T)": 67.3, "ωB97M-V in C-PCM": 54.6}, "energy_without_thermal_terms_by_ωB97M-V_kJ_per_mol": -24.3, "centre": "Si2", "centre's_charge": 1.62, "centre's_neighbours": [{"atoms": "Si2–H5", "group": "H, which leaves", "length_ang": 1.479, "bond_order": 0.81, "charge": -0.24}, {"atoms": "Si2–O1", "group": "OH₂", "length_ang": 1.955, "bond_order": 0.37, "charge": -0.73, "hydrogen_bonds_accepted": 0, "angle_from_the_leaving_atom": 83}, {"atoms": "Si2–O3", "group": "OH", "length_ang": 1.675, "bond_order": 0.69, "charge": -0.89, "hydrogen_bonds_accepted": 1, "angle_from_the_leaving_atom": 125}, {"atoms": "Si2–O4", "group": "OH", "length_ang": 1.662, "bond_order": 0.72, "charge": -0.9, "hydrogen_bonds_accepted": 1, "angle_from_the_leaving_atom": 119}, {"atoms": "Si2–O7", "group": "O(O)", "length_ang": 1.762, "bond_order": 0.58, "charge": -0.58, "hydrogen_bonds_accepted": 0, "angle_from_the_leaving_atom": 86}]}, {"point": "saddle 4", "what": "Between the two ends of its descents, H5–O7 forms, Si2–H5 breaks, O6–O7 breaks and H16 moves from O1 to F8.", "unstable_mode_per_cm": "652i", "that_mode_mostly_changes": ["H5–O7", "O6–O7"], "free_energy_at_25_C_kJ_per_mol": {"ωB97M-V": 124.0, "PBE0-D3(BJ)": 101.3, "r²SCAN-D4": 63.3, "LC-ωPBE-D3(BJ)": 147.3, "CCSD(T)": 113.8, "ωB97M-V in C-PCM": 112.5}, "energy_without_thermal_terms_by_ωB97M-V_kJ_per_mol": 52.6, "centre": "Si2", "centre's_charge": 1.72, "centre's_neighbours": [{"atoms": "Si2–H5", "group": "H, which leaves", "length_ang": 1.606, "bond_order": 0.51, "charge": -0.19}, {"atoms": "Si2–O1", "group": "OH", "length_ang": 1.704, "bond_order": 0.59, "charge": -0.84, "hydrogen_bonds_accepted": 1, "angle_from_the_leaving_atom": 164}, {"atoms": "Si2–O3", "group": "OH", "length_ang": 1.676, "bond_order": 0.69, "charge": -0.93, "hydrogen_bonds_accepted": 0, "angle_from_the_leaving_atom": 94}, {"atoms": "Si2–O4", "group": "OH", "length_ang": 1.674, "bond_order": 0.69, "charge": -0.93, "hydrogen_bonds_accepted": 0, "angle_from_the_leaving_atom": 94}, {"atoms": "Si2–O7", "group": "O(O)", "length_ang": 1.696, "bond_order": 0.67, "charge": -0.58, "hydrogen_bonds_accepted": 0, "angle_from_the_leaving_atom": 62}], "other_changing_bonds": [{"atoms": "O1–H16", "length_ang": 1.336, "bond_order": 0.3}, {"atoms": "H5–O7", "length_ang": 1.712, "bond_order": 0.22}, {"atoms": "O6–O7", "length_ang": 1.711, "bond_order": 0.68}, {"atoms": "F8–H16", "length_ang": 1.043, "bond_order": 0.51}]}, "the products' complex"], "barrier_at_25_C_kJ_per_mol": {"ωB97M-V": 124.0, "PBE0-D3(BJ)": 101.3, "r²SCAN-D4": 74.1, "LC-ωPBE-D3(BJ)": 147.3, "CCSD(T)": 113.8, "ωB97M-V in C-PCM": 112.5}}, "net_reaction": {"about": "That bond's reaction with the neutral reagent, between separate molecules in the continuum with no explicit water, each at 1 mol/L but for water, which is pure. The path's own products may differ from these, as by taking up water. Against eight measured equilibria, ωB97M-V's net reactions are 28 kJ/mol (109%) too favourable for the four in which HF replaces a borate's OH, and 6 (47%) off on average for the rest.", "smiles": "OO + O[SiH](O)O >> O + O[Si](O)(O)O", "free_energy_at_25_C_kJ_per_mol": {"ωB97M-V": -445.9, "PBE0-D3(BJ)": -440.1, "r²SCAN-D4": -444.7, "LC-ωPBE-D3(BJ)": -446.7, "CCSD(T)": -458.0, "ωB97M-V in C-PCM": -443.3}, "energy_without_thermal_terms_by_ωB97M-V_kJ_per_mol": -464.2}, "other_saddles_or_held_points": {"about": "These are the structures' own B3LYP-D4 energies, with no thermal terms, above the reactants' complex. None is on the paths above.", "list": [{"between": ["the reactants' complex", "an adduct"], "is_a_saddle": true, "energy_kJ_per_mol": 74.4, "changing_bonds_ang": ["Si–O 2.18"]}, {"between": ["the reactants' complex", "an adduct"], "is_a_saddle": true, "energy_kJ_per_mol": 115.2, "changing_bonds_ang": ["Si–O 1.90", "O–H 1.36", "O–H 1.32", "F–H 1.14", "O–H 1.12", "O–H 1.09", "O–H 1.21"]}, {"between": ["an adduct", "a side reaction's product"], "is_a_saddle": true, "energy_kJ_per_mol": 163.5, "changing_bonds_ang": ["Si–H 2.32"]}]}, "starts_in_the_search": 7975, "series": ["Si–H, with OH or SiH₃ on the centre, in which what changes is the number of SiH₃ groups on the centre", "Si–H, with OH or GeH₃ on the centre, in which what changes is the number of GeH₃ groups on the centre", "Si–H, with H or OH on the centre, in which what changes is the number of OH groups on the centre", "Si–H, with OH or F on the centre, in which what changes is the number of F groups on the centre", "Si(OH)₃–H with each etchant"], "structures_ang": {"the separate cluster": ["O 0.189 -1.413 -0.868", "Si 0.120 0.157 -0.403", "O 1.232 0.567 0.734", "O -1.411 0.406 0.147", "H -0.138 -2.109 -0.278", "H 0.459 0.957 -1.584", "H 1.162 0.207 1.633", "H -1.613 1.229 0.619"], "the reactants' complex": ["O 1.381 1.533 -0.911", "Si -0.061 1.328 -1.669", "O -0.420 -0.282 -1.778", "O -1.301 2.069 -0.907", "H 0.065 1.925 -3.007", "O -2.451 -1.225 -0.245", "O -1.898 -1.190 1.087", "F -1.526 1.282 1.523", "O 1.468 -2.089 -1.283", "O 1.041 0.989 1.730", "O 0.825 -1.773 1.329", "H 1.394 1.360 0.066", "H 0.325 -0.943 -1.688", "H -1.460 1.802 0.050", "H -1.696 -0.918 -0.816", "H -1.815 -0.200 1.287", "H 2.370 -1.774 -1.449", "H 1.340 -2.014 -0.299", "H 0.056 1.159 1.772", "H 1.444 1.520 2.432", "H 1.070 -0.849 1.558", "H -0.151 -1.709 1.218"], "saddle 1": ["O 0.918 2.102 -2.041", "Si -0.516 1.725 -1.216", "O -0.715 2.293 0.378", "O -1.638 0.627 -1.854", "H -1.288 2.888 -1.829", "O 1.544 0.526 0.221", "O 0.332 0.252 -0.522", "F 1.032 -0.870 2.353", "O 0.846 -2.998 1.144", "O 0.691 -2.155 -1.120", "O -1.248 0.538 2.476", "H 0.823 2.909 -2.567", "H -1.197 3.132 0.409", "H -1.527 -0.310 -1.635", "H 1.369 0.029 1.070", "H 0.511 -1.137 -0.967", "H 0.907 -2.125 1.706", "H 0.030 -3.450 1.414", "H 0.732 -2.614 -0.049", "H -0.079 -2.515 -1.590", "H -1.094 1.169 1.738", "H -0.432 -0.015 2.482"], "intermediate 1": ["O 0.963 1.327 0.139", "Si -0.451 0.760 0.875", "O -0.715 -0.891 0.769", "O 0.264 0.601 2.434", "H -1.531 1.693 1.301", "O -0.709 0.624 -2.005", "O -1.390 1.051 -0.791", "F -2.228 3.233 -1.344", "O 1.649 -2.396 0.954", "O 3.260 -0.083 0.634", "O -1.697 -1.903 -1.677", "H 0.885 1.406 -0.826", "H -1.142 -1.227 -0.044", "H 0.444 1.447 2.865", "H -1.027 -0.308 -2.088", "H -1.861 2.305 -1.095", "H 2.300 -1.668 0.865", "H 0.786 -1.927 0.928", "H 2.458 0.479 0.491", "H 3.626 0.218 1.479", "H -1.246 -2.696 -2.006", "H -2.639 -2.047 -1.860"], "saddle 2": ["O 2.043 0.067 -0.100", "Si 1.028 -0.177 1.225", "O 1.745 -1.096 2.431", "O 0.128 -1.440 0.539", "H 1.379 1.228 1.919", "O -1.803 0.367 1.004", "O -0.265 0.896 1.507", "F -3.242 1.487 2.568", "O 0.583 0.379 -2.458", "O -1.720 1.467 -1.470", "O 0.143 -2.349 -2.029", "H 2.712 0.756 0.029", "H 2.315 -0.594 3.031", "H -0.822 -1.222 0.591", "H -2.624 1.019 1.890", "H -0.878 1.107 -1.856", "H 1.170 0.395 -1.668", "H -1.822 0.817 0.114", "H -1.597 2.428 -1.453", "H 0.374 -0.579 -2.531", "H 0.214 -2.084 -1.077", "H 0.940 -2.870 -2.207"], "the products' complex": ["O 2.623 -2.022 1.113", "Si 1.419 -0.961 0.768", "O 1.830 0.373 1.616", "O -0.009 -1.600 1.226", "H 0.701 -1.039 -1.396", "O -2.084 0.478 -1.381", "O 1.391 -0.588 -0.833", "F -1.938 0.056 1.204", "O -0.324 2.038 1.495", "O 0.314 2.045 -1.247", "O -0.601 -1.594 -2.313", "H 2.702 -2.818 0.568", "H 1.130 1.072 1.666", "H -0.811 -0.986 1.217", "H -2.104 0.300 -0.402", "H 0.809 1.201 -1.191", "H -0.580 2.668 2.185", "H -1.041 1.338 1.459", "H 0.112 2.249 -0.309", "H -1.347 1.121 -1.471", "H -0.947 -2.432 -1.970", "H -1.244 -0.900 -2.004"], "saddle 3": ["O 0.180 -1.380 -0.942", "Si 1.207 -0.543 0.112", "O 1.421 0.778 -1.171", "O 0.434 0.512 1.143", "H 2.687 -0.689 0.108", "O 0.006 -2.483 1.642", "O 1.292 -1.878 1.297", "F -0.807 2.684 0.479", "O -1.923 -0.175 -2.223", "O -0.488 2.086 -1.853", "O -0.680 -0.466 3.371", "H -0.182 -2.177 -0.521", "H 1.997 0.527 -1.910", "H 0.007 1.367 0.842", "H -0.316 -1.892 2.368", "H -0.720 2.419 -0.885", "H -1.957 -0.493 -3.138", "H -1.173 -0.668 -1.804", "H 0.490 1.435 -1.587", "H -1.151 1.380 -2.073", "H -0.249 0.025 2.622", "H -0.074 -0.371 4.122"], "intermediate 2": ["O -1.752 1.009 0.019", "Si -0.028 0.975 0.938", "O -0.654 -0.336 1.770", "O 0.804 0.599 -0.450", "H -0.344 2.393 1.220", "O 2.108 -0.022 2.272", "O 1.388 1.208 1.962", "F -2.612 -0.755 -1.443", "O 3.401 -0.076 -0.139", "O -2.022 -2.471 0.520", "O -0.317 -0.551 -2.632", "H -1.917 1.847 -0.442", "H 0.009 -0.728 2.362", "H 0.346 0.228 -1.248", "H 2.723 -0.103 1.498", "H -2.126 0.248 -0.595", "H 2.497 0.219 -0.415", "H 3.975 0.691 -0.287", "H -2.309 -1.952 -0.268", "H -1.527 -1.799 1.035", "H -0.400 0.049 -3.388", "H -1.243 -0.672 -2.287"], "saddle 4": ["O 0.667 0.384 0.856", "Si -0.988 0.683 1.130", "O -0.884 2.332 0.851", "O -0.905 0.186 2.727", "H -2.593 0.651 1.075", "O -0.715 -1.223 -1.083", "O -1.715 -0.312 -0.035", "F 2.050 -1.239 1.911", "O 1.885 1.670 -1.162", "O -0.003 0.698 -2.837", "O 0.438 -3.129 0.563", "H 1.129 0.862 0.116", "H -1.736 2.788 0.800", "H -1.764 0.098 3.164", "H -1.443 -1.709 -1.505", "H 1.445 -0.518 1.462", "H 2.744 1.268 -1.361", "H 1.277 1.353 -1.881", "H 0.308 0.264 -3.646", "H -0.278 -0.044 -2.232", "H 1.059 -2.612 1.108", "H 0.024 -2.451 -0.023"]}, "run_times": ["search by a learned potential (OrbMol-v2) plus a model of solvation, 2 runs (14 to 22 atoms): 355 to 1,183 s each on 16 vCPUs (AMD EPYC).", "convergence of saddles, with the descents to their ends, by B3LYP-D4 in C-PCM water, in PySCF, 14 runs (22 atoms): 38 to 722 s each on 8 vCPUs (AMD EPYC, Intel Xeon).", "relaxation of the lowest candidates by B3LYP-D4 in C-PCM water, in PySCF, 5 runs (22 atoms): 45 to 350 s each on 8 vCPUs (AMD EPYC, Intel Xeon).", "vibrations by B3LYP-D4 in C-PCM water, in PySCF, 8 runs (22 atoms): 344 to 605 s each on 16 vCPUs (AMD EPYC, Intel Xeon).", "search by a learned potential (OrbMol-v2) plus a model of solvation, 4 runs (3 to 9 atoms): 10 to 208 s each on 4 vCPUs (AMD EPYC).", "relaxation of the lowest candidates by B3LYP-D4 in C-PCM water, in PySCF, 5 runs (3 to 14 atoms): 17 to 152 s each on 4 vCPUs (AMD EPYC).", "vibrations by B3LYP-D4 in C-PCM water, in PySCF, 5 runs (3 to 14 atoms): 7 to 247 s each on 4 vCPUs (AMD EPYC).", "def2-TZVPD single points in PySCF, in four functionals in SMD water, and in ωB97M-V also in C-PCM and a vacuum, 13 runs (3 to 22 atoms): 18 to 694 s each on 4 vCPUs (AMD EPYC, Intel Xeon)."]}